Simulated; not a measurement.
{"series": "H between the atoms in BAs, at each charge, as a scatterer of heat", "what_changes": "the charge", "about": "These values are gathered from the members' own records, and the series may have further members that aren't given here. A pair of members is compared in the methods that have both. The methods disagree on it if two put it in opposite orders, each by more than any stated margin, and it's otherwise too close to tell if one is within that margin. Signs are counted likewise. A percentage is null where the mean size is within the margin. Agreement between methods doesn't show that they're right.", "quantities": [{"quantity": "the thermal resistivity that 1e20 defects per cm³ add at 300 K, in m K/kW", "methods_and_checks": ["Each value is from VASP's force constants in that method, our T-matrix for one defect, and phono3py's Boltzmann equation, with our own sum over the three lowest branches. HSE06 and PBEsol take part of their force constants from r²SCAN, so the three aren't independent. Scattering by free carriers is left out, and for dopants that give them the measured added resistivity is typically four times r²SCAN's. For other impurities r²SCAN's is typically off by a factor of 1.6, either way. Both missed our pass mark of 1.5. Defects nearly always lower the conductivity, so the tally of signs says little here."], "members": [{"member": "a charge of 0", "note": "It's rough in every method, for a reason that its own record gives.", "r²SCAN": 4.66, "HSE06": 4.59, "PBEsol": 4.57}, {"member": "a charge of −1", "r²SCAN": 4.65, "HSE06": 4.5, "PBEsol": 4.59}], "agreement": {"all methods": {"on_each_member's_sign": {"agree": 2, "disagree": 0}, "on_each_pair's_order": {"agree": 0, "disagree": 1}}, "HSE06 against r²SCAN": {"on_each_member's_sign": {"agree": 2, "disagree": 0}, "on_each_pair's_order": {"agree": 1, "disagree": 0}, "mean_difference": -0.11, "mean_absolute_difference_as_percent_of_the_mean_size": 2.4, "mean_absolute_difference_in_changes_between_members_as_percent_of_their_mean_size": 800.0}, "PBEsol against r²SCAN": {"on_each_member's_sign": {"agree": 2, "disagree": 0}, "on_each_pair's_order": {"agree": 0, "disagree": 1}, "mean_difference": -0.075, "mean_absolute_difference_as_percent_of_the_mean_size": 1.6, "mean_absolute_difference_in_changes_between_members_as_percent_of_their_mean_size": 300.0}}}, {"quantity": "the fall in the conductivity, as a mean over directions, at 300 K with 1e20 defects per cm³, in per cent", "methods_and_checks": ["Each value is from VASP's force constants in that method, our T-matrix for one defect, and phono3py's Boltzmann equation, with our own sum over the three lowest branches. HSE06 and PBEsol take part of their force constants from r²SCAN, so the three aren't independent. Scattering by free carriers is left out, and for dopants that give them the measured added resistivity is typically four times r²SCAN's. For other impurities r²SCAN's is typically off by a factor of 1.6, either way. Both missed our pass mark of 1.5. Defects nearly always lower the conductivity, so the tally of signs says little here."], "members": [{"member": "a charge of 0", "note": "It's rough in every method, for a reason that its own record gives.", "r²SCAN": 87.1, "HSE06": 88.1, "PBEsol": 85.1}, {"member": "a charge of −1", "r²SCAN": 87.0, "HSE06": 87.9, "PBEsol": 85.1}], "agreement": {"margin": 1.0, "all methods": {"on_each_member's_sign": {"agree": 2, "disagree": 0}, "on_each_pair's_order": {"agree": 0, "disagree": 0, "too_close_to_tell": 1}}, "HSE06 against r²SCAN": {"on_each_member's_sign": {"agree": 2, "disagree": 0}, "on_each_pair's_order": {"agree": 0, "disagree": 0, "too_close_to_tell": 1}, "mean_difference": 0.95, "mean_absolute_difference_as_percent_of_the_mean_size": 1.1, "mean_absolute_difference_in_changes_between_members_as_percent_of_their_mean_size": null}, "PBEsol against r²SCAN": {"on_each_member's_sign": {"agree": 2, "disagree": 0}, "on_each_pair's_order": {"agree": 0, "disagree": 0, "too_close_to_tell": 1}, "mean_difference": -1.95, "mean_absolute_difference_as_percent_of_the_mean_size": 2.2, "mean_absolute_difference_in_changes_between_members_as_percent_of_their_mean_size": null}}}]}